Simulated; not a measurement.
{"formula": "SnTe2S6", "space_group": "C2/m", "property": "orbital make-up of the electronic states", "method": {"name": "r²SCAN+rVV10, with Löwdin's projections of the states", "program": "our DFT code", "known_error": "In our tests on 61 crystals, our DFT code and VASP agreed within 0.05 eV on a centre and 1 point on a share nine times in ten, but another choice of orbitals often changes a share by 10 to 60% of itself, and typically moves a centre by 0.1 eV, or by 0.3 for an early metal's d and 0.7 for a metal's p."}, "notes": ["Our DFT code projects the states on free atoms' orbitals, made orthogonal by Löwdin's method, and our own script averages over energy, so counts and shares are approximate.", "A shell's centre is the mean energy of the middle 80% of its filled states, over all its element's atoms, and its marks are the means around their 10% and 90% points. Its count includes its share of the bonds, so a formally empty shell has one too.", "Energies are from the valence-band top, and states are counted down to −17 eV. A shell may have gaps between its marks, so its centre is a mean and needn't be a level. Weight in a distant band can pull a mark far out, and the centre too.", "The shares of the highest filled and the lowest empty state are means over any states that are degenerate with them. Those within 0.3 eV can differ, since a flatter band nearby can outweigh that state.", "The rest of the states lies in shells that aren't named, such as most elements' outer s, or in no orbital, as between the atoms.", "These states are calculated without spin–orbit coupling, which would split Sn 5p and Te 5p.", "The remaining notes are on the crystal's structure and ground state.", "Without spin–orbit coupling, a narrow gap in r²SCAN+rVV10 of a compound of Sb, Te, Hg or Tl can be too wide as well as too narrow."], "structure": {"cell": {"a": 16.111, "b": 3.753, "c": 7.366, "beta": 100.21}, "sites": [["Sn", "2a", 0, 0, 0], ["Te", "4i", 0.3361, 0, 0.6772], ["S", "4i", 0.1585, 0, 0.0524], ["S", "4i", 0.1547, 0, 0.5658], ["S", "4i", 0.4973, 0, 0.7528]], "relaxed_in": "r²SCAN+rVV10", "starting_structure": "a calculated one from the Alexandria database"}, "values": {"filled_shells": {"Sn 5s": {"electrons_per_atom": 1.2, "centre_eV": -8.39, "lower_mark_eV": -14.2, "upper_mark_eV": -6.2}, "Sn 5p": {"electrons_per_atom": 2.0, "centre_eV": null, "lower_mark_eV": null, "upper_mark_eV": -2.7}, "Te 5s": {"electrons_per_atom": 2.0, "centre_eV": -11.31, "lower_mark_eV": -15.2, "upper_mark_eV": -2.1}, "Te 5p": {"electrons_per_atom": 3.0, "centre_eV": null, "lower_mark_eV": null, "upper_mark_eV": -3.1}, "S 3p": {"electrons_per_atom": 4.5, "centre_eV": -2.74, "lower_mark_eV": -6.0, "upper_mark_eV": -0.9}}, "shares_within_0.3_eV_of_the_valence_band_top_percent": {"S 3p": 82, "Te 5s": 14, "Te 5p": 2, "the rest": 2}, "shares_within_0.3_eV_of_the_conduction_band_bottom_percent": {"S 3p": 40, "Te 5p": 30, "Sn 5s": 16, "Sn 5p": 2, "the rest": 12}, "shares_of_the_highest_filled_state_percent": {"S 3p": 82, "Te 5s": 15, "Te 5p": 1, "the rest": 2}, "shares_of_the_lowest_empty_state_percent": {"Te 5p": 55, "S 3p": 16, "Sn 5p": 6, "the rest": 23}}, "ground_state": {"method": "r²SCAN+rVV10", "program": "our DFT code", "energy_above_hull_meV_per_atom": 63, "magnetic_order": "none"}, "notes_on_the_results": {"notes": ["Part of Sn 5p lies far down, among the s bands, which pull its lower mark down to −13.9 eV, and can pull its centre too, which comes out at −6.59 eV, so neither is given as a value.", "Part of Te 5p lies far down, among the s bands, which pull its lower mark down to −12.1 eV, and can pull its centre too, which comes out at −5.38 eV, so neither is given as a value."]}, "run_times": {"this_property": ["Our DFT code, r²SCAN+rVV10 single point with density of states (9 atoms, 256 k-points, 1,800-point k-mesh for the density of states): 41 s on 16 vCPUs (AMD EPYC)."]}}